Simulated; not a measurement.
{"formula": "NbVGaC", "space_group": "P-3m1", "property": "orbital make-up of the electronic states", "method": {"name": "r²SCAN, with Löwdin's projections of the states", "program": "our DFT code", "known_error": "In our tests on 61 crystals, our DFT code and VASP agreed within 0.05 eV on a centre and 1 point on a share nine times in ten, but another choice of orbitals often changes a share by 10 to 60% of itself, and typically moves a centre by 0.1 eV, or by 0.3 for an early metal's d and 0.7 for a metal's p."}, "notes": ["Our DFT code projects the states on free atoms' orbitals, made orthogonal by Löwdin's method, and our own script averages over energy, so counts and shares are approximate.", "A shell's centre is the mean energy of the middle 80% of its filled states, over all its element's atoms, and its marks are the means around their 10% and 90% points. Its count includes its share of the bonds, so a formally empty shell has one too.", "Energies are from the Fermi level, and states are counted down to −17 eV. A shell may have gaps between its marks, so its centre is a mean and needn't be a level. Weight in a distant band can pull a mark far out, and the centre too.", "Densities of states are of both spins, and are converged to about 5%, except beside narrow peaks and in dips. Those at the Fermi level are averaged over about 0.1 eV, so beside a steep edge they take in its tail.", "The rest of the states lies in shells that aren't named, such as most elements' outer s, or in no orbital, as between the atoms. Most metals' empty p shells aren't projected on, so their neighbours' counts and shares take in part of that weight."], "values": {"filled_shells": {"Nb 4d": {"electrons_per_atom": 4.1, "centre_eV": -3.4, "lower_mark_eV": null, "upper_mark_eV": -0.8}, "V 3d": {"electrons_per_atom": 3.9, "centre_eV": -2.54, "lower_mark_eV": -6.3, "upper_mark_eV": -0.4}, "Ga 4s": {"electrons_per_atom": 1.1, "centre_eV": -6.48, "lower_mark_eV": -9.1, "upper_mark_eV": -3.3}, "Ga 4p": {"electrons_per_atom": 2.2, "centre_eV": -3.17, "lower_mark_eV": null, "upper_mark_eV": -1.3}, "C 2p": {"electrons_per_atom": 3.2, "centre_eV": -4.69, "lower_mark_eV": -6.1, "upper_mark_eV": -3.3}}, "states_at_the_fermi_level_per_eV_per_atom": 0.57, "mean_states_per_eV_per_atom_in_ranges_from_the_fermi_level": {"−1.5 to 0 eV": 0.4, "−0.3 to 0 eV": 0.52, "0 to 0.3 eV": 0.5, "0 to 1.5 eV": 0.75}, "shares_at_the_fermi_level_percent": {"V 3d": 58, "Nb 4d": 30, "Ga 4p": 7, "C 2p": 3, "the rest": 2}, "states_at_the_fermi_level_per_eV_per_atom_of_its_element": {"Nb 4d": 0.68, "V 3d": 1.31, "Ga 4s": 0.005, "Ga 4p": 0.16, "C 2p": 0.066}}, "structure": {"cell": {"a": 3.048, "c": 13.109}, "sites": [["Nb", "2d", "1/3", "2/3", 0.0963], ["V", "2d", "1/3", "2/3", 0.4212], ["Ga", "2d", "1/3", "2/3", 0.7351], ["C", "1a", 0, 0, 0], ["C", "1b", 0, 0, 0.5]], "relaxed_in": "r²SCAN", "starting_structure": "a calculated one, made by putting other elements into a structure from the Materials Project or the Crystallography Open Database and relaxing it with the learned potential PET-OMat"}, "ground_state": {"method": "r²SCAN", "program": "our DFT code", "energy_above_hull_meV_per_atom": 35, "magnetic_order": "none"}, "notes_on_the_results": {"notes": ["Part of Nb 4d lies far down, among the s bands, which pull its lower mark down to −8.0 eV, so that isn't given as a value.", "Part of Ga 4p lies far down, among the s bands, which pull its lower mark down to −7.6 eV, so that isn't given as a value.", "Within 1.5 eV of the Fermi level the density of states, per eV and atom and averaged over about 0.1 eV, is highest (1.22) at the upper end of that range. Within 1.5 eV of the Fermi level it is lowest (0.25) at −0.75 eV."]}, "run_times": {"this_property": ["Our DFT code, r²SCAN single point with density of states (8 atoms, 507 k-points, 3,125-point k-mesh for the density of states): 13 s on 16 vCPUs (AMD EPYC)."]}}